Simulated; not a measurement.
{"formula": "CoCO3", "space_group": "Pnma", "property": "refractive index and optical absorption", "method": {"name": "r²SCAN+U by independent particles, moved to HSE06's gap, without excitons, local fields, phonons or spin–orbit coupling", "program": "dft", "known_error": "We have no test on magnets, and in our tests on 54 other crystals with direct gaps over 1.2 eV, it missed the refractive index measured below the gap by 3% on average."}, "notes": ["In a magnet one shift for all transitions is crude, and those within an ion's own shell, which colour many such crystals, are missing.", "The onsets share the error of HSE06's gap. In our tests on 44 magnetic insulators of 3d metals, HSE06 missed the measured gap, mostly an edge of absorption, by 0.7 eV on average, and was usually too wide.", "The remaining notes are on the crystal's structure and ground state.", "In our tests on oxides, the gap in r²SCAN with a U missed measured ones by 0.5 eV on average, and was about as often too wide as too narrow.", "r²SCAN+U can choose the wrong magnetic order, or give one to a crystal that really has none."], "values": {"refractive_index_at_long_wavelengths": 1.79, "electronic_permittivity": 3.21, "refractive_index_at_589_nm": 1.82, "refractive_index_at_589_nm_by_polarisation": {"along a": 1.72, "along b": 1.88, "along c": 1.85}, "birefringence_at_long_wavelengths": 0.147, "birefringence_at_589_nm": 0.157, "abbe_number": 43, "onset_of_direct_absorption_at_1_per_μm_eV": 4.83, "onset_above_band_gap_eV": 0.08, "onset_of_direct_absorption_at_10_per_μm_eV": 4.99, "direct_absorption_at_589_nm_per_μm": 0, "efficiency_of_an_ideal_solar_cell_0.5_μm_thick_by_direct_absorption_percent": 0.0}, "measured": ["Measured on CoCO3 (R-3c): refractive index 1.855 (at 589 nm, in the basal plane).", "Measured on CoCO3 (R-3c): refractive index 1.6 (at 589 nm, along c).", "Measured on CoCO3 (R-3c): refractive index 1.855 (at 589 nm, in the basal plane, 298 K).", "Measured on CoCO3 (calcite type, R-3c): refractive index 1.855 (at 589 nm, in the basal plane).", "Measured on CoCO3 (calcite type, R-3c): refractive index 1.6 (at 589 nm, along c).", "Measured on CoCO3 (sphaerocobaltite, R-3c): refractive index 1.855 (at 589 nm, greatest principal value).", "Measured on CoCO3 (R-3c): refractive index 1.6 (at 589 nm, along c, 298 K).", "Measured on CoCO3 (sphaerocobaltite, R-3c): size of the birefringence 0.254.", "Measured on CoCO3 (phase not stated): size of the birefringence 0.00025 (single crystal, at 590 nm, 4.2 K, spontaneous magnetic birefringence in basal plane, light propagating along c)."], "structure": {"cell": {"a": 5.885, "b": 7.594, "c": 4.33}, "sites": [["Co", "4a", 0, 0, 0], ["C", "4c", 0.1312, 0.25, 0.4991], ["O", "4c", 0.0426, 0.25, 0.2304], ["O", "8d", 0.1806, 0.1033, 0.6333]], "relaxed_in": "r²SCAN+U (U = 2.3 eV on Co)", "starting_structure": "a calculated one from the Open Quantum Materials Database"}, "ground_state": {"method": "r²SCAN+U", "program": "dft", "energy_above_hull_meV_per_atom": 34, "magnetic_order": "antiferromagnetic"}, "notes_on_the_results": {"notes": ["Every transition is moved up by 1.29 eV, which makes the least direct gap 4.78 eV, as in HSE06. The band gap in HSE06 is 4.75 eV, and without phonons nothing is absorbed between the two.", "The transition across r²SCAN+U's least direct gap, at Γ, is forbidden or nearly so: its Kane energy 2|p|²/m is under 0.01 eV. No transition at that point up to 3.0 eV higher has a mean Kane energy of 1 eV.", "The polarisations' onsets lie close together: their spread, from where one reaches 1 per μm to where all do, is 0.04 eV.", "Up to 12 eV, the mean ε₂, smoothed by 0.1 eV, has peaks of 0.68 at 5.1 eV and 2.9 at 8.6 eV.", "The remaining notes are on the crystal's structure and ground state.", "The crystal lies 34 meV per atom above another structure of this formula, a measured one (COD 9007713) in space group R-3c."]}, "run_times": {"this_property": ["HSE06 single point with band energies (20 atoms, 32 k-points, bands at 2 k-points, spin-polarised): 49 s on 16 vCPUs (AMD EPYC).", "r²SCAN+U single point with independent-particle optics (20 atoms, 200 k-points, 100-point k-mesh for the optics, 147 bands, k·p interpolation between the k-points, spin-polarised): 46 s on 16 vCPUs (AMD EPYC).", "r²SCAN+U single point with independent-particle optics (20 atoms, 200 k-points, 1 k-point for the optics, 49 empty bands, spin-polarised): 67 s on 16 vCPUs (AMD EPYC).", "Together these used 43 vCPU-minutes."]}}